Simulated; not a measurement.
{"formula": "Fe2Sn(PO4)3", "space_group": "R-3c", "property": "lattice thermal conductivity", "of": {"temperature_K": 300}, "method": {"name": "the phonons' Boltzmann equation by relaxation times, with three-phonon and isotope scattering but none by spins, and wave-like tunnelling between branches, on forces from r²SCAN+U", "program": "The DFT code and phono3py 4.13, with our own scripts for the force constants", "known_error": "In our tests near 300 K, some in PBEsol, crystals that were too anharmonic for this method or had imaginary modes came out at 0.3 to 4 times the measured value."}, "notes": ["The crystal is taken as perfectly ordered, and any mixing of its elements on one kind of site, as in a solid solution, would usually lower the conductivity, and greatly if their masses differ widely.", "The forces are those of the antiferromagnetic state that was calculated, at 0 K. Heat that the spins carry is left out, and so is their scattering of phonons. That scattering would lower the lattice's part, above all where the spins are disordered. In our test at 300 K, MnF₂, MnO and MnTe, and NiO and Fe₂O₃ with a U, came out at 0.7 to 1.4 times their measured conductivities, but Cr₂O₃ at 3.4 times.", "An element's sites are numbered in the order in which the structure lists them.", "Wavevectors q are in the reciprocal axes of the conventional cell.", "The values leave out spin–orbit coupling.", "The remaining notes are on the crystal's structure and ground state.", "In our tests on oxides, the gap in r²SCAN with a U missed measured ones by 0.5 eV on average, and was about as often too wide as too narrow.", "r²SCAN+U can choose the wrong magnetic order, or give one to a crystal that really has none."], "caution": "Some of these results are doubtful; see the notes after them.", "structure": {"cell": {"a": 8.605, "c": 21.36}, "sites": [["Fe", "12c", 0, 0, 0.1486], ["Sn", "6b", 0, 0, 0], ["P", "18e", 0.2931, 0, 0.25], ["O", "36f", 0.0001, 0.1976, 0.1905], ["O", "36f", 0.017, 0.1822, 0.9204]], "relaxed_in": "r²SCAN+U (U = 2.5 eV on Fe)", "starting_structure": "a calculated one from the Alexandria database"}, "values": {"conductivity_W_per_m_K": null}, "ground_state": {"method": "r²SCAN+U", "program": "dft", "energy_above_hull_meV_per_atom": 101, "magnetic_order": "antiferromagnetic"}, "notes_on_the_results": {"notes": ["The conductivity isn't settled, since the fitted force constants give imaginary phonons, among them one of 43i cm⁻¹ at q = (0, 0, 1), a wave that triples the cell (in the Brillouin zone of R-3c), with 71% of its kinetic energy on O (47% on O2 and 24% on O1) and 12% on Sn. That may be the fit's error or a real instability.", "With the imaginary modes simply left out, phono3py gives 1.5 W/(m K) at 300 K, as a mean over directions, with principal values from 1.4 to 1.5. That is by relaxation times and tunnelling, and without four-phonon scattering. It may be far off, and counts as no value. In our test in DFT, five real crystals with modes of up to 110i cm⁻¹ came out at 0.3 to 1.9 times their measured conductivities.", "A separate calculation of its harmonic spectrum, by frozen waves, found no imaginary mode at its own wavevectors."]}, "run_times": {"this_property": ["Drawing of randomly displaced supercells: 3 s on 4 vCPUs (Intel Xeon).", "r²SCAN+U single point, 44 runs (spin-polarised): from 1.7 min (144 atoms, 9 k-points) to 24 min (180 atoms, 12 k-points) on 16 vCPUs, summing to 5.9 h.", "PBEsol+U single point, 2 runs (36 atoms, 3×3×3 k-mesh, spin-polarised): 16 to 20 s each on 4 vCPUs (Intel Xeon).", "PBEsol+U single point, 2 runs (36 atoms, spin-polarised): 15 s (128 k-points) and 24 s (108 k-points) on 16 vCPUs.", "PBEsol+U search for the lowest filling of the orbitals (36 atoms, 9 k-points, spin-polarised, light settings): 13 s on 4 vCPUs (Intel Xeon).", "PBEsol+U relaxation (36 atoms, 50 k-points, spin-polarised, 6 steps): 29 s on 16 vCPUs (Intel Xeon).", "PBEsol+U single point with band energies, 3 runs (36 atoms, 108 k-points, spin-polarised): from 19 s (bands at 28 k-points) to 1.7 min (bands at 69 k-points) on 16 vCPUs, summing to 2.5 min.", "PBEsol+U DFPT permittivity and Born charges with their ground state (36 atoms, 108 k-points, further k-points of its own for the field's response, spin-polarised): 3.1 min on 16 vCPUs (Intel Xeon).", "phono3py, harmonic phonons, after a fit of force constants to given forces (36 atoms, 225 q-points): 1.9 min on 16 vCPUs (AMD EPYC).", "phono3py, phonon Boltzmann transport by relaxation times with three-phonon scattering, after a fit of force constants to given forces (36 atoms, 225 q-points): 7.1 min on 16 vCPUs (AMD EPYC).", "Together these used 99 vCPU-hours."]}}